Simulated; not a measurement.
{"material": "amorphous SiO₂/largely crystalline HfO₂ with an oxide layer of 50% Mo and 50% P", "family": "dipole layers between amorphous silica and largely crystalline hafnia", "design": {"dopant": "Mo", "codopant": "P", "share": 50}, "added_cations_1e14_per_cm2": {"Mo": 3.63, "P": 3.63}, "method": "Learned potentials made this structure. NEP89 quenched the two films, and PET-MAD relaxed them, and then, with every mass set to 25 u, melted the middle of the stack at 5000 K, held it at 3200 K for 4.5 ps, cooled it to 1400 K in 9 ps and then to 100 K, and relaxed it. r²SCAN at 500 eV (PAW, Γ point, dipole correction) then relaxed it for up to 12 steps, towards 0.12 eV/Å. Atoms tagged 0 stayed where the potentials put them, and those tagged 2 moved as one body. The undoped stacks' and crystalline oxides' values were calculated beforehand in the DFT code, with the same PAW files. A threshold shift is the vacuum step of a blank, which is the same stack with a layer of HfO₂, less this stack's. In trials with P alone, no chain of bonds joined the silica to the hafnia in 3 of 16 cells. The shift of such a cell is that of two separate faces with the oxide between them, and not of a bonded gate stack.", "check_against_measurements": "This method missed its check: for six elements, differences between mean shifts were 0.32 V off, where 0.25 was allowed and predicting no change gives 0.44. That supports a large change's direction, and not its size. The other quantities are unchecked. No measured shift was compared for Mo. No measured shift was compared for P.", "limits": "There is no silicon channel, gate metal or fixed charge, and the layer was put at the interface by hand. The potentials have no explicit long-range electrostatics. PET-MAD's energies favour large dipoles more than r²SCAN's do, so it probably exaggerates differences between layers. The slab's free faces can set its gap. The melt's height is fixed by an assumed volume for each oxide, which the added thickness mostly repeats.", "note": "This is one small glass. Its step scatters from glass to glass by 0.6 to 1.2 V, depending on the layer, so only the mean of many is a prediction. A state's shares are as the DFT code divides it among the atoms, and another division would give other shares.", "zero_of_the_shifts": "The blank only adds HfO₂ to HfO₂, which should shift nothing, yet its vacuum step lies 0.26 ± 0.05 V from that of the stack with no layer, for an unknown cause. So the zero of these shifts is unsure by about that much, and those from the blank were mostly more negative than the measured ones.", "threshold_shift_of_all_cells_V": {"mean": -0.335, "standard_error": 0.084, "cells": 124, "mean_from_the_stack_with_no_layer": -0.061}, "r2SCAN": {"vacuum_step_hafnia_less_silica_eV": -0.028, "slab_gap_eV": 1.056, "highest_filled_state_shares": {"O": 0.96, "Si": 0.0, "Hf": 0.04, "P": 0.0, "Mo": 0.0}, "lowest_empty_state_shares": {"O": 0.36, "Si": 0.02, "Hf": 0.01, "P": 0.0, "Mo": 0.61}, "threshold_shift_V": -1.394, "largest_force_left_eV_per_angstrom": 0.105, "dopants": {"Mo": {"effective_coordination_number": 4.02, "oxygen_bond_angstrom": 1.801, "share_of_its_oxygens_on_Si": 0.11, "share_of_its_oxygens_on_Hf": 0.67}, "P": {"effective_coordination_number": 3.91, "oxygen_bond_angstrom": 1.538, "share_of_its_oxygens_on_Si": 0.12, "share_of_its_oxygens_on_Hf": 0.62}}, "Si_O_Si_bridges": 46, "oxygens_on_one_Si": 4, "O_O_bonds": 0}, "structure_from_the_learned_potentials": {"cell_angstrom": [10.5, 10.5, 31.0], "elements": "O O Si O O O O O O Si Si O Si Si Si O O O Si O O O Si O O O Si Si O O Si O O O Si O Si O O Si O O O O O Si O Si O Si Si O O Si Si Si O O O O O Si O O O O Si Si O O O O Hf Hf O Hf O O Hf O Hf O O Hf Hf O Hf O Hf O O O O O O Hf O O O O O Hf O Hf O O Hf Hf O O Hf O O O O O O O O O Hf O O O O Hf O O Hf Hf Hf O O Hf O Hf Hf O O O O O Hf O O O O O O O P O O O O O P Mo O O O O O O Mo P P O O Mo Mo O O O", "tags": "100001000111110101000100000111101001000111011101100111001001000100101010111212121111222121222211111122111121212122212122121122121111222222221122111111111111111111111111111111", "positions_angstrom": [[5.386, 4.48, 10.343], [2.27, 1.735, 8.54], [4.449, 5.534, 6.343], [8.019, 7.15, 5.35], [8.524, 3.012, 6.574], [0.979, 4.08, 10.312], [5.318, 6.712, 5.602], [0.569, 9.319, 8.79], [6.514, 10.289, 7.84], [3.152, 0.83, 9.601], [2.452, 6.888, 11.63], [5.63, 8.577, 9.706], [8.451, 1.725, 11.999], [3.008, 1.854, 12.33], [6.81, 8.898, 8.658], [8.258, 3.077, 12.855], [5.598, 1.404, 5.977], [8.314, 9.057, 9.295], [6.651, 0.181, 6.242], [6.735, 7.722, 7.548], [9.37, 0.597, 7.994], [4.623, 1.714, 12.428], [8.494, 4.187, 7.687], [1.124, 5.967, 8.466], [9.398, 8.479, 7.041], [2.342, 7.92, 7.319], [1.857, 1.486, 6.952], [9.967, 3.53, 10.248], [2.427, 1.041, 11.059], [2.44, 6.062, 13.047], [8.393, 4.62, 12.405], [7.057, 4.287, 8.388], [6.981, 5.284, 12.341], [2.818, 5.676, 6.249], [5.484, 4.293, 8.732], [4.625, 4.715, 12.916], [4.62, 2.615, 6.475], [8.17, 0.663, 5.805], [8.886, 5.684, 7.271], [4.898, 8.397, 11.147], [8.974, 0.56, 13.014], [5.344, 6.937, 11.632], [1.88, 10.378, 6.72], [3.264, 8.278, 11.419], [9.614, 2.077, 10.905], [1.449, 5.59, 9.981], [4.791, 5.529, 7.938], [3.067, 4.582, 13.261], [5.372, 9.755, 11.906], [1.972, 9.331, 7.954], [1.638, 6.504, 6.999], [9.082, 4.676, 10.966], [7.046, 1.265, 11.329], [5.516, 5.341, 11.725], [9.27, 1.555, 6.67], [6.573, 7.714, 5.928], [3.002, 5.792, 10.481], [0.367, 1.914, 6.393], [4.869, 4.063, 5.743], [4.737, 1.032, 9.963], [4.868, 2.918, 8.077], [9.285, 6.987, 6.389], [3.149, 9.836, 8.946], [0.928, 6.801, 11.001], [9.59, 3.572, 8.715], [6.321, 9.27, 5.456], [5.493, 0.799, 11.398], [9.541, 9.507, 8.297], [2.514, 3.391, 12.292], [3.066, 2.214, 6.155], [0.549, 7.829, 14.748], [0.346, 6.641, 5.997], [4.678, 1.425, 21.114], [5.029, 3.618, 18.853], [10.242, 8.625, 21.553], [3.068, 0.771, 24.113], [6.531, 1.166, 21.937], [8.318, 9.863, 23.634], [4.898, 5.586, 21.337], [6.566, 7.458, 25.647], [9.366, 3.192, 16.321], [4.608, 10.246, 19.787], [3.045, 6.15, 21.993], [8.427, 1.82, 21.545], [10.067, 6.018, 24.124], [3.064, 4.644, 25.598], [8.321, 3.354, 25.22], [1.426, 0.403, 19.481], [4.819, 8.606, 25.218], [2.499, 8.828, 17.813], [1.319, 7.135, 23.832], [4.816, 1.889, 23.827], [4.818, 7.137, 23.829], [3.065, 9.895, 25.581], [10.018, 6.037, 21.955], [5.876, 8.834, 19.038], [3.627, 3.587, 17.286], [1.972, 5.976, 17.466], [4.492, 7.561, 17.628], [8.94, 3.539, 20.874], [10.066, 7.457, 25.647], [3.068, 6.018, 24.124], [4.737, 7.33, 20.119], [1.204, 10.278, 21.299], [7.179, 8.729, 20.488], [2.375, 1.171, 16.54], [6.567, 6.021, 24.121], [2.947, 7.2, 19.14], [10.071, 2.204, 25.641], [8.505, 1.989, 17.704], [8.318, 8.608, 25.219], [6.644, 6.332, 22.036], [8.323, 4.613, 23.641], [1.322, 1.888, 23.822], [1.313, 9.86, 23.634], [4.889, 3.494, 21.001], [6.57, 9.9, 25.59], [3.601, 5.131, 19.306], [4.823, 9.861, 23.635], [10.072, 4.647, 25.598], [1.236, 7.19, 21.667], [3.068, 2.201, 25.647], [3.764, 2.05, 19.291], [10.13, 0.915, 21.998], [4.813, 4.611, 23.641], [4.817, 3.354, 25.222], [6.329, 4.536, 17.385], [6.568, 4.647, 25.592], [9.99, 4.983, 20.11], [3.064, 0.385, 18.421], [8.325, 7.574, 21.534], [2.965, 0.78, 21.929], [8.316, 7.137, 23.83], [10.07, 0.769, 24.114], [6.568, 2.207, 25.643], [1.318, 8.604, 25.218], [6.568, 0.772, 24.115], [3.07, 7.455, 25.65], [10.067, 9.898, 25.589], [8.319, 1.888, 23.827], [1.005, 3.296, 16.916], [2.288, 8.581, 20.671], [1.32, 3.353, 25.22], [1.318, 4.609, 23.639], [1.102, 3.856, 19.401], [6.462, 2.088, 19.108], [8.395, 1.637, 15.209], [8.546, 6.403, 19.894], [8.552, 6.924, 15.377], [10.11, 8.459, 17.244], [7.618, 1.15, 18.628], [1.122, 6.378, 19.877], [10.296, 10.42, 15.106], [2.464, 1.316, 13.796], [4.522, 9.943, 17.136], [8.058, 4.432, 15.334], [9.076, 5.545, 14.967], [1.918, 2.3, 15.253], [0.244, 2.464, 14.79], [8.489, 0.808, 19.843], [7.069, 7.26, 17.9], [6.318, 5.088, 19.752], [9.302, 5.515, 13.421], [8.112, 9.57, 14.864], [2.136, 4.336, 18.001], [3.738, 8.644, 16.754], [8.897, 0.363, 14.58], [3.425, 8.365, 15.362], [7.051, 10.354, 18.08], [7.38, 5.61, 18.356], [9.773, 8.512, 15.596], [9.019, 4.706, 18.097], [10.325, 5.067, 15.665], [2.778, 3.889, 14.751]]}, "structure_after_r2SCAN": {"cell_angstrom": [10.5, 10.5, 31.0], "elements": "O O Si O O O O O O Si Si O Si Si Si O O O Si O O O Si O O O Si Si O O Si O O O Si O Si O O Si O O O O O Si O Si O Si Si O O Si Si Si O O O O O Si O O O O Si Si O O O O Hf Hf O Hf O O Hf O Hf O O Hf Hf O Hf O Hf O O O O O O Hf O O O O O Hf O Hf O O Hf Hf O O Hf O O O O O O O O O Hf O O O O Hf O O Hf Hf Hf O O Hf O Hf Hf O O O O O Hf O O O O O O O P O O O O O P Mo O O O O O O Mo P P O O Mo Mo O O O", "tags": "100001000111110101000100000111101001000111011101100111001001000100101010111212121111222121222211111122111121212122212122121122121111222222221122111111111111111111111111111111", "positions_angstrom": [[5.426, 4.495, 10.341], [2.27, 1.735, 8.54], [4.449, 5.534, 6.343], [8.019, 7.15, 5.35], [8.524, 3.012, 6.574], [1.1, 3.997, 10.217], [5.318, 6.712, 5.602], [0.569, 9.319, 8.79], [6.514, 10.289, 7.84], [3.156, 0.837, 9.622], [2.539, 6.865, 11.591], [5.634, 8.573, 9.696], [8.444, 1.808, 12.022], [3.092, 1.913, 12.38], [6.81, 8.898, 8.658], [8.179, 3.197, 12.801], [5.598, 1.404, 5.977], [8.315, 9.053, 9.29], [6.651, 0.181, 6.242], [6.735, 7.722, 7.548], [9.37, 0.597, 7.994], [4.704, 1.738, 12.425], [8.494, 4.187, 7.687], [1.124, 5.967, 8.466], [9.398, 8.479, 7.041], [2.342, 7.92, 7.319], [1.857, 1.486, 6.952], [10.057, 3.516, 10.232], [2.478, 1.105, 11.103], [2.684, 6.105, 13.026], [8.5, 4.723, 12.378], [7.057, 4.287, 8.388], [7.17, 5.517, 12.116], [2.818, 5.676, 6.249], [5.484, 4.293, 8.732], [4.876, 4.714, 12.937], [4.62, 2.615, 6.475], [8.17, 0.663, 5.805], [8.886, 5.684, 7.271], [4.89, 8.422, 11.132], [8.958, 0.713, 13.103], [5.284, 6.958, 11.639], [1.88, 10.378, 6.72], [3.253, 8.307, 11.348], [9.638, 2.107, 10.937], [1.511, 5.545, 9.963], [4.791, 5.529, 7.938], [3.31, 4.635, 13.292], [5.389, 9.766, 11.89], [1.972, 9.331, 7.954], [1.638, 6.504, 6.999], [9.313, 4.715, 11.005], [7.086, 1.269, 11.311], [5.643, 5.394, 11.691], [9.27, 1.555, 6.67], [6.573, 7.714, 5.928], [3.07, 5.798, 10.404], [0.367, 1.914, 6.393], [4.869, 4.063, 5.743], [4.752, 1.022, 9.957], [4.868, 2.918, 8.077], [9.285, 6.987, 6.389], [3.149, 9.836, 8.946], [0.99, 6.699, 11.044], [9.59, 3.572, 8.715], [6.321, 9.27, 5.456], [5.53, 0.811, 11.386], [9.541, 9.507, 8.297], [2.684, 3.48, 12.322], [3.066, 2.214, 6.155], [0.74, 7.97, 14.62], [0.346, 6.641, 5.997], [5.038, 1.656, 21.335], [5.364, 3.866, 19.057], [10.595, 8.834, 21.787], [3.427, 0.988, 24.343], [6.89, 1.409, 22.154], [8.677, 10.079, 23.864], [5.254, 5.803, 21.585], [6.925, 7.674, 25.877], [9.656, 3.382, 16.497], [4.96, 10.461, 20.0], [3.402, 6.372, 22.22], [8.799, 2.052, 21.779], [10.426, 6.235, 24.354], [3.423, 4.861, 25.828], [8.68, 3.57, 25.45], [1.802, 0.62, 19.702], [5.178, 8.822, 25.448], [2.842, 9.04, 18.066], [1.678, 7.351, 24.062], [5.175, 2.106, 24.057], [5.177, 7.353, 24.059], [3.424, 10.112, 25.811], [10.375, 6.244, 22.171], [6.245, 9.033, 19.284], [3.982, 3.835, 17.455], [2.316, 6.231, 17.646], [4.853, 7.805, 17.871], [9.348, 3.753, 21.084], [10.425, 7.673, 25.877], [3.427, 6.234, 24.354], [5.092, 7.542, 20.362], [1.573, 10.505, 21.524], [7.546, 8.923, 20.716], [2.684, 1.392, 16.694], [6.926, 6.238, 24.351], [3.3, 7.411, 19.388], [10.43, 2.421, 25.87], [8.851, 2.161, 17.87], [8.677, 8.825, 25.449], [7.007, 6.55, 22.262], [8.682, 4.83, 23.871], [1.681, 2.105, 24.052], [1.672, 10.077, 23.864], [5.234, 3.719, 21.209], [6.929, 10.117, 25.82], [3.932, 5.35, 19.491], [5.182, 10.078, 23.865], [10.431, 4.863, 25.828], [1.588, 7.409, 21.912], [3.427, 2.418, 25.877], [4.141, 2.273, 19.482], [10.493, 1.135, 22.219], [5.172, 4.827, 23.871], [5.176, 3.57, 25.452], [6.675, 4.769, 17.606], [6.927, 4.864, 25.822], [10.368, 5.209, 20.301], [3.436, 0.607, 18.638], [8.694, 7.768, 21.774], [3.324, 1.011, 22.15], [8.675, 7.354, 24.06], [10.429, 0.986, 24.344], [6.927, 2.424, 25.873], [1.677, 8.821, 25.448], [6.927, 0.988, 24.345], [3.429, 7.671, 25.88], [10.426, 10.115, 25.819], [8.678, 2.105, 24.057], [1.328, 3.551, 17.007], [2.642, 8.79, 20.918], [1.679, 3.57, 25.45], [1.677, 4.826, 23.869], [1.468, 4.08, 19.528], [6.823, 2.337, 19.309], [8.64, 1.817, 15.342], [8.911, 6.606, 20.106], [8.757, 7.062, 15.348], [10.424, 8.568, 17.16], [7.96, 1.375, 18.852], [1.489, 6.585, 20.118], [10.466, 10.537, 15.015], [2.598, 1.458, 13.886], [4.814, 10.186, 17.288], [8.28, 4.554, 15.498], [9.254, 5.654, 15.018], [2.166, 2.456, 15.397], [0.473, 2.592, 14.993], [8.848, 1.06, 20.058], [7.439, 7.484, 18.13], [6.666, 5.321, 19.976], [9.385, 5.538, 13.464], [8.254, 9.75, 15.023], [2.475, 4.576, 18.124], [4.061, 8.851, 16.987], [9.027, 0.527, 14.676], [3.712, 8.512, 15.617], [7.384, 10.575, 18.323], [7.734, 5.829, 18.583], [9.995, 8.638, 15.536], [9.373, 4.918, 18.276], [10.55, 5.242, 15.667], [3.059, 3.996, 14.796]]}, "run_times": ["melt and quench of 2 cells with the learned potential PET-MAD, 64 runs (174 atoms): 2,265 to 5,448 s each on 4 vCPUs (AMD EPYC, Intel Xeon).", "r²SCAN relaxation, 127 runs (174 atoms): 117 to 1,138 s each on 16 vCPUs (AMD EPYC, Intel Xeon).", "HSE06 single point, 4 runs (174 atoms): 547 to 857 s each on 16 vCPUs (AMD EPYC)."]}